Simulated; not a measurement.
{"formula": "Rb2SiO3", "space_group": "P2_1/c", "property": "relaxed structure and formation energy", "method": {"name": "r²SCAN", "program": "dft", "known_error": "On oxides and halides in our tests, it missed measured formation enthalpies by 0.07 eV per atom and volumes by 1% on average. Its competing phases and elements may have used any of our builds. Put on one zero, their energies agreed within 0.13 meV per atom in nine of ten, but about one magnetic run in fifty ended in another state."}, "notes": ["A learned potential took the relaxation's first steps, and DFT finished it. No distortion of lower symmetry was looked for, except any that an order of spins or orbitals brings, so the crystal may be unstable against one.", "The hull is built from a list of measured and predicted phases of these elements, in the same method. Most of those were relaxed by a learned potential and then loosely by DFT, which in a few left the potential's cell as it was.", "A label such as Rb1 counts that element's sites, in the structure's order.", "The formation energy is relative to bcc Rb, diamond Si and O₂ molecules.", "The gap in r²SCAN is typically 20 to 30% too narrow, by our tests."], "structure": {"cell": {"a": 6.528, "b": 13.294, "c": 16.369, "beta": 107.73}, "sites": [["Rb", "4e", 0.006, 0.1105, 0.4167], ["Rb", "4e", 0.1091, 0.1205, 0.8629], ["Rb", "4e", 0.1273, 0.6937, 0.3038], ["Rb", "4e", 0.2787, 0.5858, 0.5302], ["Rb", "4e", 0.3457, 0.5106, 0.7801], ["Rb", "4e", 0.4385, 0.6528, 0.9937], ["Si", "4e", 0.1681, 0.1271, 0.6356], ["Si", "4e", 0.2715, 0.1522, 0.1045], ["Si", "4e", 0.4563, 0.2447, 0.2834], ["O", "4e", 0.0598, 0.5938, 0.8552], ["O", "4e", 0.1061, 0.0652, 0.1113], ["O", "4e", 0.1341, 0.2391, 0.5853], ["O", "4e", 0.2785, 0.0511, 0.5855], ["O", "4e", 0.2981, 0.7305, 0.6643], ["O", "4e", 0.3086, 0.1969, 0.336], ["O", "4e", 0.3355, 0.1505, 0.7342], ["O", "4e", 0.3982, 0.1344, 0.036], ["O", "4e", 0.4534, 0.1695, 0.2009]], "relaxed_in": "r²SCAN", "before_relaxation": {"source": "a measured one from the Crystallography Open Database", "space_group": "P2_1/c", "cell": {"a": 6.56, "b": 13.297, "c": 16.476, "beta": 107.78}, "sites": [["Rb", "4e", 0.0093, 0.113, 0.4175], ["Rb", "4e", 0.1128, 0.118, 0.8635], ["Rb", "4e", 0.1285, 0.6927, 0.3035], ["Rb", "4e", 0.279, 0.5872, 0.5304], ["Rb", "4e", 0.3427, 0.5107, 0.7799], ["Rb", "4e", 0.4323, 0.6495, 0.9945], ["Si", "4e", 0.1722, 0.1252, 0.6366], ["Si", "4e", 0.2739, 0.1525, 0.1056], ["Si", "4e", 0.4577, 0.2454, 0.2842], ["O", "4e", 0.0567, 0.5931, 0.8538], ["O", "4e", 0.1054, 0.0664, 0.1102], ["O", "4e", 0.1375, 0.2381, 0.5872], ["O", "4e", 0.2819, 0.0496, 0.5862], ["O", "4e", 0.2964, 0.73, 0.6636], ["O", "4e", 0.3089, 0.1993, 0.3358], ["O", "4e", 0.3399, 0.1498, 0.7343], ["O", "4e", 0.4033, 0.1346, 0.0382], ["O", "4e", 0.4518, 0.1696, 0.202]]}}, "values": {"formation_energy_eV_per_atom": -2.498, "energy_above_hull_meV_per_atom": 0, "cohesive_energy_eV_per_atom": 4.95, "band_gap_eV": 4.2, "gap_is_direct": true, "least_direct_gap_eV": 4.2, "density_g_per_cm3": 3.64, "volume_Å3_per_atom": 18.79, "magnetic_order": "none", "dimensions_of_bonding": 3, "is_polar": false, "nearest_neighbours_Å": {"Si–O": 1.6, "Rb–O": 2.73}, "neighbours": {"Rb1": "6 O at 2.83 to 3.14 Å", "Rb2": "6 O (5 at 2.85 to 2.95 and 1 at 3.42 Å) [2 more O at 4.05 to 4.14 Å]", "Rb3": "8 O (6 at 2.78 to 3.06 and 2 at 3.49 to 3.56 Å) and 3 Si (1 at 3.40, 1 at 3.42 and 1 at 3.50 Å) [1 more O at 3.78 Å]", "Rb4": "5 O at 2.73 to 3.02 Å [1 more O at 3.63 Å]", "Rb5": "7 O (6 at 2.76 to 2.94 and 1 at 3.45 Å) and 3 Si (1 at 3.42, 1 at 3.47 and 1 at 3.51 Å)", "Rb6": "7 O at 2.84 to 3.60 Å and 1 Rb at 3.52 Å [1 more O at 3.74 Å]", "Si1, Si2 and Si3": "4 O at 1.60 to 1.68 Å [SiO₄ tetrahedron, angles 103 to 117°]", "O1 and O4": "1 Si at 1.60 Å and 5 Rb (4 at 2.76 to 3.02 and 1 at 3.41 to 3.42 Å)", "O2 and O6": "1 Si at 1.61 Å and 5 Rb at 2.82 to 3.06 Å", "O3, O7 and O9": "2 Si at 1.68 Å (132 to 133° apart) and 2 Rb at 2.78 to 3.14 Å", "O5": "1 Si at 1.61 Å and 6 Rb (4 at 2.89 to 3.00 and 2 at 3.45 to 3.55 Å)", "O8": "1 Si at 1.60 Å and 5 Rb at 2.73 to 3.49 Å"}, "shortest_distances_of_other_pairs_Å": {"Si–Si": 3.06, "Rb–Si": 3.38, "Rb–Rb": 3.49}, "lowest_mixture_of_other_formulas": [{"formula": "Rb10Si6O17", "space_group": "Pbca", "share_of_atoms": 0.688, "formation_energy_eV_per_atom": -2.559, "structure_is_from": "the Materials Project"}, {"formula": "Rb6Si2O7", "space_group": "P2_1/c", "share_of_atoms": 0.312, "formation_energy_eV_per_atom": -2.319, "structure_is_from": "the Materials Project"}], "energy_above_that_mixture_meV_per_atom": -14}, "measured": ["Measured at an unlisted temperature: a = 6.560 Å, b = 13.297 Å, c = 16.476 Å and β = 107.78° (Zeitschrift für Naturforschung B 56, 423, 2001; COD 7222603). The relaxed volume is 1.1% smaller. In the measured cell, the relaxed fractional coordinates put every atom within 0.07 Å of its measured place.", "Measured on Rb2SiO3 (phase not stated): formation enthalpy -365.1 kcal/mol (298 K).", "Measured on Rb2SiO3 (phase not stated): formation enthalpy -366.38 kcal/mol (298 K).", "Measured: volume 19.01 Å³/atom (diffraction)."], "notes_on_the_results": {"notes": ["Its formula gives only the ratio of its atoms. Judged by their distances, some form Si3O9 groups.", "Through its 4 O, each Si shares corners with 2 Si (Si–O–Si 132 to 133°). That count leaves out Rb.", "Learned potentials relaxed some other structures of this formula and put them higher, and DFT didn't calculate them. The nearest is in space group Cmcm, and is estimated to lie about 125 meV per atom higher.", "The relaxed crystal is itself among the listed phases, one from the Materials Project, and the Materials Project or the COD lists a sample in its space group.", "No moments survive from a start with parallel spins.", "The band gap is direct, at Γ. The valence bands are as high at the zone-boundary point k = (0, 0.5, 0), to within 0.01 eV. Here k is in the reciprocal axes of the conventional cell."]}, "run_times": {"relaxation_and_ground_state": ["The learned potential PET-MAD, first guess at the structure, which DFT may not use (72 atoms): 20 s on 4 vCPUs (AMD EPYC).", "r²SCAN single point, 2 runs (72 atoms): 28 s (8 k-points, spin-polarised) and 31 s (45 k-points) on 16 vCPUs (AMD EPYC).", "r²SCAN relaxation (72 atoms, 8 k-points, 5 steps): 32 s on 16 vCPUs (AMD EPYC).", "r²SCAN single point with band energies, 2 runs (72 atoms, 8 k-points): 20 s (bands at 10 k-points) and 34 s (bands at 28 k-points) on 16 vCPUs (AMD EPYC).", "Together these used 40 vCPU-minutes."]}}